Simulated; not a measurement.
{"formula": "MgTi2O5", "space_group": "Cmcm", "property": "point defect", "of": {"defect": "interstitial H"}, "method": {"name": "r²SCAN supercell at one k-point, searched from several starting structures in PBEsol, corrected for its size, and set against HSE06's band edges", "program": "VASP 6.6.1, with our DFT code for the band edges and the permittivity, and pydefect 0.10.1 for the correction", "known_error": "This sort of defect wasn't checked systematically, but donors' levels deeper than 0.1 eV were 0.4 eV from measured ones on average, and anion vacancies' 0.6 eV; formation energies were 0.5 eV off for Schottky and Frenkel pairs, nearly all in halides, and a like calculation of neutral oxygen vacancies was 0.8 eV off."}, "notes": ["Charges from +1 to −1 were calculated, in a supercell of 80 atoms whose images lie 9.7 Å apart. There, at one mean-value k-point, away from Γ, VASP relaxed eleven defect structures with PBEsol, and then, with r²SCAN, the best at each charge that the defect held. A relaxation stops, often at its first step in the second functional, once it is predicted to gain under 4 meV more in the first or 8 meV in the second, and that gain is counted. One that runs out of steps may have up to 50 meV left. The size correction (after Kumagai and Oba) uses a static permittivity of 19 to 27 by axis.", "Only its likeliest places were calculated, so a lower one may have been missed. Only the nearest neighbours are listed, so longer bonds may be left out. In such a compound of Ti, HSE06's gap may be too wide as well as too narrow, and the levels' depths err with it. The edges' error also passes into the formation energies of charged states, and of those with a shallow or localised carrier.", "The remaining notes are on the crystal's structure and ground state.", "In a wide-gap oxide of Ti, V, Nb, Ta, Mo or W, the gap in r²SCAN is typically 0 to 15% below the measured edge of absorption, by our tests."], "structure": {"cell": {"a": 3.729, "b": 9.725, "c": 10.015}, "sites": [["Mg", "4c", 0, 0.196, 0.25], ["Ti", "8f", 0, 0.1328, 0.5672], ["O", "4c", 0, 0.7832, 0.25], ["O", "8f", 0, 0.0465, 0.113], ["O", "8f", 0, 0.3137, 0.0623]], "relaxed_in": "r²SCAN", "starting_structure": "a calculated one from the Materials Project"}, "values": {"host_band_gap_eV": 4.48, "stable_charges": [1, 0], "further_charges_may_be_stable": true, "transition_levels": [{"charges": "+1/0", "above_valence_band_eV": 3.85, "below_conduction_band_eV": 0.63, "kind": "electron localised at the defect"}], "formation_energy_with_fermi_level_at_valence_band_top_eV": {"+1": -2.34, "0": 1.51, "-1": 6.31}, "formation_energy_with_fermi_level_in_mid_gap_eV": -0.1, "growth_for_these_energies": {"favours_the_defect": "most", "chemical_potentials_from_elements_at_0_K_eV": {"H": -0.71}, "in_equilibrium_with": ["H₂ gas at 1000 K and 1 bar"]}, "unpaired_electrons": {"+1": 0, "0": 1}, "capture_of_a_carrier": {"charge_before": 0, "captures": "hole", "zero_phonon_line_eV": 3.85, "relaxation_energy_eV": 0.82, "mean_phonon_energy_meV": 83, "huang_rhys_factor": 9.9, "classical_barrier_to_nonradiative_capture_eV": 2.79, "emission_peak_if_radiative_eV": 3.03, "emission_width_at_300_K_eV": 0.64}}, "ground_state": {"method": "r²SCAN", "program": "our DFT code", "energy_above_hull_meV_per_atom": 0, "magnetic_order": "none"}, "notes_on_the_results": {"notes": ["Aligned by the mean electrostatic potential, HSE06's valence-band top lies 0.66 eV below r²SCAN's, and its conduction-band bottom 0.58 eV above r²SCAN's, whose gap is 3.24 eV with the supercell's settings. Unless it is said below, a deep level stays put while those edges move, so its depth changes by that edge's shift.", "At the level (+1/0) the electron is localised on a single Ti (one with 6 O neighbours). Its energy is taken from the orbital that it fills, in the distorted cell with that orbital empty, since r²SCAN would spread it out, and moves with the conduction-band bottom from r²SCAN to HSE06. It isn't known whether the defect can turn negative, since no starting structure put a second electron into the first one's distortion.", "At a charge of +1, it has 1 O at 1.00 Å. At a charge of 0 the defect has the localised electron. 81% of its orbital is on one Ti. The Ti's 6 bonds to O, of 1.89 to 2.03 Å, lengthen by between 0.01 and 0.10 Å.", "At a charge of −1 it or the atoms near it can rearrange, but the best such structure that was found misses being stable by 0.31 eV where it comes nearest: it has 1 Ti at 1.69 Å.", "At a charge of 0 the defect can capture a hole from the valence-band top, which frees 3.85 eV. The atoms then move, by 1.1 amu^½ Å in mass-weighted distance, and give 0.82 eV to phonons, so the emission peaks at 3.03 eV. Of that relaxation, 0.32 eV is the correction for the cell's size, mostly for the ions' polarisation beyond it. The motion and its forces are only those within the cell. By the forces that set off that motion, the phonons' mean energy is 83 meV, and so the Huang–Rhys factor is 9.9. That makes the band 0.62 eV wide at half its height in the cold, and 0.64 eV at 300 K. The two states' parabolas cross 2.8 eV up, which is the classical barrier to capture without light. Any error in HSE06's gap passes into these energies. Stiff modes rule the phonons' mean energy, so the Huang–Rhys factor is a lower bound. The hole is taken from its band's edge, though by this method it first traps itself in this crystal, by 0.59 eV, which would lower the zero-phonon line by as much. In our tests in GaN, this method's emission peaks were 0.15 to 0.9 eV too low.", "By this method an electron also traps itself in the perfect crystal, by 0.24 eV, so no more than the rest of its depth binds it to the defect.", "H₂ is taken as no richer than at 1000 K and 1 bar, and all else is at 0 K. Steam and hydrogen's other gaseous compounds are counted only as solids at 0 K, so in a crystal that hydrogen reduces easily the true formation energy is higher. With the Fermi level less than 2.34 eV above the valence-band top its energy is below zero, so it would form until it had pushed the Fermi level back."]}, "run_times": {"this_property": ["Our DFT code, r²SCAN single point (16 atoms, 48 k-points): 5 s on 4 vCPUs (AMD EPYC).", "Our DFT code, HSE06 single point with band energies (16 atoms, 30 k-points, bands at 3 k-points): 40 s on 16 vCPUs (AMD EPYC).", "Our DFT code, r²SCAN single point with band energies (16 atoms, 108 k-points, bands at 4 k-points): 7 s on 4 vCPUs (AMD EPYC).", "Our DFT code, r²SCAN DFPT Γ-point phonons, permittivity and Born charges with their ground state (16 atoms, 48 k-points, further k-points of its own for the field's response): 28 s on 16 vCPUs (AMD EPYC).", "pydefect, finite-size charge corrections, 18 runs: 2 to 4 s each on 4 vCPUs (AMD EPYC), summing to 50 s.", "Its runs, timed or not, include those on the perfect crystal, and any on an element, but not those behind its hull of competing phases."]}}